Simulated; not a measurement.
{"formula": "TlCrBr4", "space_group": "C2/c", "property": "refractive index and optical absorption", "method": {"name": "r²SCAN+U+rVV10 by independent particles, moved to HSE06's gap, without excitons, local fields, phonons or spin–orbit coupling", "program": "dft", "known_error": "We have no test on magnets, and in our tests on 54 other crystals with direct gaps over 1.2 eV, it missed the refractive index measured below the gap by 3% on average."}, "notes": ["In a magnet one shift for all transitions is crude, and those within an ion's own shell, which colour many such crystals, are missing. If p, d or f levels of Tl form a band edge, spin–orbit coupling mixes them, which can brighten a weak or forbidden transition, though not one that parity forbids, and can shrink the spread between polarisations.", "The onsets share the error of HSE06's gap. In our tests on 44 magnetic insulators of 3d metals, HSE06 missed the measured gap, mostly an edge of absorption, by 0.7 eV on average, and was usually too wide.", "Coordinates of k are in the reciprocal axes of the conventional cell.", "The remaining notes are on the crystal's structure and ground state.", "In our tests on five chlorides and bromides, the gap in r²SCAN with a U was up to 1.5 eV too narrow.", "r²SCAN+U+rVV10 can choose the wrong magnetic order, or give one to a crystal that really has none."], "caution": "The crystal's structure or ground state is in some doubt; see the notes after the results.", "structure": {"cell": {"a": 9.536, "b": 13.665, "c": 6.334, "beta": 116.35}, "sites": [["Tl", "4e", 0, 0.1473, 0.25], ["Cr", "4e", 0, 0.5722, 0.25], ["Br", "8f", 0.1718, 0.4428, 0.186], ["Br", "8f", 0.1568, 0.2965, 0.6893]], "relaxed_in": "r²SCAN+U+rVV10 (U = 1 eV on Cr)", "starting_structure": "a calculated one from the Alexandria database"}, "values": {"refractive_index_at_long_wavelengths": 2.15, "electronic_permittivity": 4.64, "refractive_index_at_589_nm": 2.32, "refractive_index_at_589_nm_by_polarisation": {"at 43° from c": 2.29, "along b": 2.31, "at 17° from a": 2.35}, "birefringence_at_long_wavelengths": 0.042, "birefringence_at_589_nm": 0.059, "abbe_number": null, "onset_of_direct_absorption_at_1_per_μm_eV": 2.44, "onset_above_band_gap_eV": 0.19, "onset_of_direct_absorption_at_10_per_μm_eV": 2.99, "direct_absorption_at_589_nm_per_μm": 0, "efficiency_of_an_ideal_solar_cell_0.5_μm_thick_by_direct_absorption_percent": 13.4}, "ground_state": {"method": "r²SCAN+U+rVV10", "program": "dft", "energy_above_hull_meV_per_atom": 65, "magnetic_order": "ferromagnetic", "kind_of_order_is_decided_in_this_method": false}, "notes_on_the_results": {"notes": ["Every transition is moved up by 0.75 eV, which makes the least direct gap 2.27 eV, as in HSE06. That is also its band gap, to within 0.02 eV.", "The transition across r²SCAN+U+rVV10's least direct gap, at the zone-boundary point k = (0.5, 0.5, −0.5), is weak: its Kane energy 2|p|²/m is 0.11 eV, as a mean over polarisations. The first transition at that point whose mean Kane energy is 1 eV or more lies 2.08 eV higher.", "Some polarisation reaches 1 per μm at 2.29 eV, and at 2.57 eV all of them do, a spread of 0.28 eV. The first polarisation lies nearly perpendicular to the bc plane and the last at 5° from c, 81° apart.", "Up to 9 eV, the mean ε₂, smoothed by 0.1 eV, has peaks of 2.5 at 3.5 eV and 5.6 at 6.4 eV.", "The mean index rises by 0.1992 from 656 to 486 nm, for an Abbe number of 6.6, which doesn't count, since the crystal absorbs at or near those wavelengths.", "Sunlight (AM1.5G) offers 9.8 mA/cm² above the band gap of 2.25 eV, of which a film 500 nm thick on a mirror, with no reflection at its front, absorbs 7.5. With only the radiative loss of a perfect absorber with that gap, a film's efficiency would be 13.4%.", "The remaining notes are on the crystal's structure and ground state.", "The crystal's relaxation moved far from the starting structure.", "The magnetic order is undecided, since the lowest states are too close to rank with confidence.", "The gap depends on the order: in r²SCAN+U+rVV10 and on the same k-points, another state, with opposed spins and no net moment, has a gap that is 0.06 eV wider."]}, "run_times": {"this_property": ["HSE06 single point with band energies (12 atoms, 24 k-points, bands at 8 k-points, spin-polarised): 46 s on 16 vCPUs (Intel Xeon).", "r²SCAN+U+rVV10 single point with independent-particle optics (12 atoms, 128 k-points, 133 bands, k·p interpolation between the k-points, spin-polarised): 89 s on 16 vCPUs (Intel Xeon).", "r²SCAN+U+rVV10 single point with independent-particle optics (12 atoms, 128 k-points, 1 k-point for the optics, 34 empty bands, spin-polarised): 62 s on 16 vCPUs (Intel Xeon).", "Together these used 53 vCPU-minutes."]}}